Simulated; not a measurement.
{"formula": "Ca3MnI8", "space_group": "R-3m", "property": "refractive index and optical absorption", "method": {"name": "r²SCAN+U+rVV10 by independent particles, moved to HSE06's gap, without excitons, local fields, phonons or spin–orbit coupling", "program": "dft", "known_error": "We have no test on magnets, and in our tests on 54 other crystals with direct gaps over 1.2 eV, it missed the refractive index measured below the gap by 3% on average."}, "notes": ["In a magnet one shift for all transitions is crude, and those within an ion's own shell, which colour many such crystals, are missing. Local fields would lower the index and the absorption most for light polarised perpendicular to its layers. In our tests on four layered semiconductors, that index less the one within the layers was 0.2 to 0.6 too high, so a large birefringence may be half the real one, and a small one many times too small or of the wrong sign. If p, d or f levels of I form a band edge, spin–orbit coupling mixes them, which can brighten a weak or forbidden transition, though not one that parity forbids.", "Spin–orbit coupling, which is left out, narrows the band gap by an estimated 0.16 eV, and may move the onsets by as much.", "The onsets share the error of HSE06's gap. We have no test on such magnets, and in our tests on 44 magnetic insulators of 3d metals HSE06 missed the measured gap by 0.7 eV on average.", "The remaining notes are on the crystal's structure and ground state.", "In our tests on five chlorides and bromides, the gap in r²SCAN with a U was up to 1.5 eV too narrow.", "With spin–orbit coupling a gap in r²SCAN+U+rVV10 is usually too narrow, so it needn't be nearer the real one than the gap without.", "r²SCAN+U+rVV10 can choose the wrong magnetic order, or give one to a crystal that really has none."], "caution": "Some of these results are doubtful; see the notes after them.", "values": {"refractive_index_at_long_wavelengths": 1.98, "electronic_permittivity": 3.93, "refractive_index_at_589_nm": 2.04, "refractive_index_at_589_nm_by_polarisation": {"across c": 2.05, "along c": 2.02}, "birefringence_at_long_wavelengths": 0.026, "birefringence_at_589_nm": 0.031, "abbe_number": 23, "onset_of_direct_absorption_at_1_per_μm_eV": 4.27, "onset_above_band_gap_eV": 0.36, "onset_of_direct_absorption_at_10_per_μm_eV": 4.98, "direct_absorption_at_589_nm_per_μm": 0, "efficiency_of_an_ideal_solar_cell_0.5_μm_thick_by_direct_absorption_percent": 0.0}, "structure": {"cell": {"a": 8.782, "c": 20.956}, "sites": [["Ca", "9d", 0.5, 0, 0.5], ["Mn", "3b", 0, 0, 0.5], ["I", "6c", 0, 0, 0.252], ["I", "18h", 0.1581, 0.8419, 0.5824]], "relaxed_in": "r²SCAN+U+rVV10 (U = 1.7 eV on Mn)", "starting_structure": "a calculated one from the Alexandria database"}, "ground_state": {"method": "r²SCAN+U+rVV10", "program": "dft", "energy_above_hull_meV_per_atom": 12, "magnetic_order": "antiferromagnetic"}, "notes_on_the_results": {"notes": ["Every transition is moved up by 0.61 eV, which makes the least direct gap 3.91 eV, as in HSE06. That is also its band gap.", "The transition across r²SCAN+U+rVV10's least direct gap is forbidden or nearly so: its Kane energy 2|p|²/m is under 0.01 eV. The first transition at that point whose mean Kane energy is 1 eV or more lies 1.08 eV higher.", "Direct absorption that is under 1 per μm, but can still matter in a thick piece, begins at the least direct gap of 3.91 eV.", "The polarisations' onsets lie close together: their spread, from where one reaches 1 per μm to where all do, is 0.04 eV.", "Up to 11 eV, the mean ε₂, smoothed by 0.1 eV, has a peak of 7.5 at 7.2 eV.", "The order of its spins splits polarisations that the given structure makes alike, so the spread of the onsets is unsure, and the birefringence may owe something to that order.", "The remaining notes are on the crystal's structure and ground state.", "The crystal's relaxation began in space group C2/m with 12 atoms in the primitive cell, and ended within 0.03 Å of the higher symmetry of space group R-3m.", "The spins lie 8.6 Å or more apart and hardly couple, so they would be paramagnetic at all but the lowest temperatures.", "The ground state's band edges weren't searched for again with spin–orbit coupling, so its gap with that may be too wide."]}, "run_times": {"this_property": ["HSE06 single point with band energies (24 atoms, 8 k-points, bands at 5 k-points, spin-polarised): 4.2 min on 32 vCPUs (Intel Xeon).", "r²SCAN+U+rVV10 single point with independent-particle optics (24 atoms, 48 k-points, 24-point k-mesh for the optics, 377 bands, k·p interpolation between the k-points, spin-polarised): 7.2 min on 16 vCPUs (Intel Xeon).", "r²SCAN+U+rVV10 single point with independent-particle optics (24 atoms, 48 k-points, 1 k-point for the optics, 101 empty bands, spin-polarised): 1.9 min on 16 vCPUs (Intel Xeon).", "Together these used 4.7 vCPU-hours."]}}